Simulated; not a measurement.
{"formula": "ScMn5Al7", "space_group": "Imm2", "property": "orbital make-up of the electronic states", "method": {"name": "r²SCAN, with Löwdin's projections of the states", "program": "our DFT code", "known_error": "In our tests on 61 crystals, our DFT code and VASP agreed within 0.05 eV on a centre and 1 point on a share nine times in ten, but another choice of orbitals often changes a share by 10 to 60% of itself, and typically moves a centre by 0.1 eV, or by 0.3 for an early metal's d and 0.7 for a metal's p."}, "notes": ["Our DFT code projects the states on free atoms' orbitals, made orthogonal by Löwdin's method, and our own script averages over energy, so counts and shares are approximate.", "A shell's centre is the mean energy of the middle 80% of its filled states, over all its element's atoms, and its marks are the means around their 10% and 90% points. Its count includes its share of the bonds, so a formally empty shell has one too.", "Energies are from the Fermi level, and states are counted down to −12 eV, or −17 for Sc 3d and Al 3p. A shell may have gaps between its marks, so its centre is a mean and needn't be a level. Weight in a distant band can pull a mark far out, and the centre too.", "Densities of states are of both spins, and are converged to about 5%, except beside narrow peaks and in dips. Those at the Fermi level are averaged over about 0.1 eV, so beside a steep edge they take in its tail.", "The rest of the states lies in shells that aren't named, such as most elements' outer s, or in no orbital, as between the atoms. Most metals' empty p shells aren't projected on, so their neighbours' counts and shares take in part of that weight.", "The d shell of Sc is wide enough to take in part of the neighbours' states, so its weight in the filled states and at the Fermi level can be too high.", "The remaining notes are on the crystal's structure and ground state.", "r²SCAN can give a metal moments that are too large, or that the real one lacks, and can choose the wrong order.", "r²SCAN's large moments on Mn made several metals' volumes over 5% too large in our tests."], "caution": "The crystal's structure or ground state is in some doubt; see the notes after the results.", "values": {"filled_shells": {"Sc 3d": {"electrons_per_atom": 1.9, "centre_eV": -1.9, "lower_mark_eV": -5.1, "upper_mark_eV": -0.3}, "Mn 3d": {"electrons_per_atom": 5.8, "centre_eV": -2.67, "lower_mark_eV": -4.3, "upper_mark_eV": -0.7}, "Al 3p": {"electrons_per_atom": 2.4, "centre_eV": -3.61, "lower_mark_eV": -7.5, "upper_mark_eV": -0.9}}, "states_at_the_fermi_level_per_eV_per_atom": 0.52, "mean_states_per_eV_per_atom_in_ranges_from_the_fermi_level": {"−1.5 to 0 eV": 0.59, "−0.3 to 0 eV": 0.54, "0 to 0.3 eV": 0.59, "0 to 1.5 eV": 0.7}, "shares_at_the_fermi_level_percent": {"Mn 3d": 59, "Al 3p": 21, "Sc 3d": 9, "the rest": 11}, "states_at_the_fermi_level_per_eV_per_atom_of_its_element": {"Sc 3d": 0.58, "Mn 3d": 0.8, "Al 3p": 0.2}}, "structure": {"cell": {"a": 5.121, "b": 8.752, "c": 8.766}, "sites": [["Sc", "2a", 0, 0, 0], ["Mn", "2b", 0, 0.5, 0.2622], ["Mn", "8e", 0.2448, 0.2487, 0.7462], ["Al", "2a", 0, 0, 0.333], ["Al", "2a", 0, 0, 0.6502], ["Al", "2b", 0, 0.5, 0.7201], ["Al", "4d", 0, 0.2893, 0.4907], ["Al", "4d", 0, 0.3404, 0.0004]], "relaxed_in": "r²SCAN", "starting_structure": "a calculated one from the Alexandria database"}, "ground_state": {"method": "r²SCAN", "program": "our DFT code", "energy_above_hull_meV_per_atom": 74, "magnetic_order": "antiferromagnetic"}, "notes_on_the_results": {"notes": ["Within 1.5 eV of the Fermi level the density of states, per eV and atom and averaged over about 0.1 eV, is highest (0.94) at +1.45 eV. Within 1.5 eV of the Fermi level it is lowest (0.51) at −0.05 eV.", "The remaining notes are on the crystal's structure and ground state.", "In its magnetic order, a distortion strains the crystal by up to 0.5% and shifts atoms by up to 0.06 Å, which is averaged out in the structure that is given."]}, "run_times": {"this_property": ["Our DFT code, r²SCAN single point with density of states (26 atoms, 6×6×6 k-mesh, 11×11×11 k-mesh for the density of states, spin-polarised): 11 min on 16 vCPUs (AMD EPYC)."]}}